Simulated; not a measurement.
{"formula": "Ca3Au3Ga8", "space_group": "C2/m", "property": "electric field gradients and quadrupole couplings", "method": {"name": "r²SCAN", "program": "dft", "known_error": "These runs use's own PAW data, which differ from the ground state's."}, "notes": ["The gradients are for atoms at rest. Vzz is the tensor's principal value of largest size. A coupling is the size of eQVzz/h, for the isotope's tabulated quadrupole moment Q (Stone, IAEA, INDC(NDS)-0833, 2021). A site's number counts its element's sites in the structure's order.", "Spin–orbit coupling is left out, which can move the gradients at and beside Au. In our tests it moved some heavy elements' by next to nothing, and Bi's in Bi₂Se₃ by over half."], "caution": "Some of these results are doubtful; see the notes after them.", "values": {"sites": {"Ca1": {"Vzz_1e21_V_per_m2": 1.91, "asymmetry": 0.93, "isotope": "43Ca", "quadrupole_coupling_size_MHz": 1.89, "highest_NQR_line_MHz": 0.366}, "Ca2": {"Vzz_1e21_V_per_m2": 1.15, "asymmetry": 0.84, "isotope": "43Ca", "quadrupole_coupling_size_MHz": 1.14, "highest_NQR_line_MHz": 0.225}, "Au1": {"Vzz_1e21_V_per_m2": -4.79, "asymmetry": 0.15, "Vzz_axis": "at 78° to its shortest bond (to Ga)", "isotope": "197Au", "quadrupole_coupling_size_MHz": 63.4, "highest_NQR_line_MHz": 31.8}, "Au2": {"Vzz_1e21_V_per_m2": 13.5, "asymmetry": 0.3, "Vzz_axis": "towards a neighbouring Ga", "isotope": "197Au", "quadrupole_coupling_size_MHz": 179, "highest_NQR_line_MHz": 90.7}, "Ga1": {"Vzz_1e21_V_per_m2": 6.35, "asymmetry": 0.5, "isotope": "69Ga", "quadrupole_coupling_size_MHz": 26.2, "highest_NQR_line_MHz": 13.7}, "Ga2": {"Vzz_1e21_V_per_m2": -5.82, "asymmetry": 0.51, "isotope": "69Ga", "quadrupole_coupling_size_MHz": 24.0, "highest_NQR_line_MHz": 12.5}, "Ga3": {"Vzz_1e21_V_per_m2": 1.58, "asymmetry": 0.44, "isotope": "69Ga", "quadrupole_coupling_size_MHz": 6.55, "highest_NQR_line_MHz": 3.38}, "Ga4": {"Vzz_1e21_V_per_m2": -3.32, "asymmetry": 0.42, "isotope": "69Ga", "quadrupole_coupling_size_MHz": 13.7, "highest_NQR_line_MHz": 7.07}}}, "structure": {"cell": {"a": 15.949, "b": 4.354, "c": 9.693, "beta": 126.53}, "sites": [["Ca", "2a", 0, 0, 0], ["Ca", "4i", 0.2965, 0, 0.2926], ["Au", "2c", 0, 0, 0.5], ["Au", "4i", 0.3499, 0, 0.9872], ["Ga", "4i", 0.1456, 0, 0.864], ["Ga", "4i", 0.1465, 0, 0.4284], ["Ga", "4i", 0.3404, 0, 0.7107], ["Ga", "4i", 0.497, 0, 0.6834]], "relaxed_in": "r²SCAN", "starting_structure": "a calculated one from the Alexandria database"}, "ground_state": {"method": "r²SCAN", "program": "dft", "energy_above_hull_meV_per_atom": 44, "magnetic_order": "none"}, "notes_on_the_results": {"notes": ["By Löwdin's projections in the DFT code, Au1's d orbitals hold 9.55 electrons, and dxy + dx²−y² − (dxz + dyz)/2 − dz² is −0.02, with z along the axis of Vzz; Au2's d orbitals hold 9.55 electrons, and dxy + dx²−y² − (dxz + dyz)/2 − dz² is −0.03, with z along the axis of Vzz. These counts move charge from anions to cations, so they compare only between sites with like neighbours, and to about 0.03 electron. A positive imbalance makes Vzz more positive, but uneven p orbitals, which aren't counted, often outweigh it.", "The gradient at Au1 and Au2 is less sure than the known error says. Those of linear gold(I) were 11 to 38% too small, and those of square-planar gold(III) up to 1.9 mm/s off, most of all where the measured one is near zero.", "At Ca1, Ca2, Ga1, Ga2, Ga3 and Ga4, a coarser mesh of k-points may change the gradient by up to a quarter, or by 0.04 × 10²¹ V/m² where it is small.", "Where the asymmetry is near 1, Vzz's sign and axis say little."]}, "run_times": {"this_property": ["r²SCAN single point with electric field gradients (14 atoms, 675 k-points): 33 s on 16 vCPUs (Intel Xeon).", "r²SCAN single point with electric field gradients on a coarser k-mesh as a check (14 atoms, 375 k-points): 87 s on 4 vCPUs (Intel Xeon).", "r²SCAN single point (14 atoms, 375 k-points): 29 s on 16 vCPUs (AMD EPYC).", "Together these used 22 vCPU-minutes."]}}